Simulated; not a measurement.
{"formula": "Pd4Au2Sn", "space_group": "P1", "property": "Mössbauer parameters", "of": {"nucleus": "197Au"}, "method": {"name": "r²SCAN", "program": "dft", "known_error": "Those of linear gold(I) were 11 to 38% too small, and those of square-planar gold(III) up to 1.9 mm/s off, most of all where the measured one is near zero."}, "notes": ["Spin–orbit coupling is left out, which can move the gradients at and beside Au and Sn. In our tests it moved some heavy elements' by next to nothing, and Bi's in Bi₂Se₃ by over half."], "caution": "Some of these results are doubtful; see the notes after them.", "values": {"sites": {"Au1": {"isomer_shift_mm_per_s": null, "quadrupole_splitting_mm_per_s": -0.66, "Vzz_1e21_V_per_m2": -6.17, "asymmetry": 0.21, "Vzz_axis": "at 48° to its shortest bond (to Pd)"}, "Au2": {"isomer_shift_mm_per_s": null, "quadrupole_splitting_mm_per_s": 1.03, "Vzz_1e21_V_per_m2": 9.17, "asymmetry": 0.6, "Vzz_axis": "at 70° to its shortest bond (to Pd)"}, "Au3": {"isomer_shift_mm_per_s": null, "quadrupole_splitting_mm_per_s": 0.6, "Vzz_1e21_V_per_m2": 5.27, "asymmetry": 0.67, "Vzz_axis": "at 69° to its shortest bond (to Pd)"}, "Au4": {"isomer_shift_mm_per_s": null, "quadrupole_splitting_mm_per_s": 0.25, "Vzz_1e21_V_per_m2": 2.18, "asymmetry": 0.64, "Vzz_axis": "at 63° to its shortest bond (to Pd)"}}}, "structure": {"cell": {"a": 5.65, "b": 6.503, "c": 7.018, "alpha": 111.77, "beta": 92.68, "gamma": 104.11}, "sites": [["Pd", "1a", 0, 0, 0], ["Pd", "1a", 0.0279, 0.2784, 0.427], ["Pd", "1a", 0.1177, 0.5613, 0.8689], ["Pd", "1a", 0.3891, 0.7082, 0.5833], ["Pd", "1a", 0.5227, 0.2703, 0.4153], ["Pd", "1a", 0.62, 0.5612, 0.861], ["Pd", "1a", 0.6689, 0.8414, 0.2896], ["Pd", "1a", 0.8014, 0.4041, 0.1386], ["Au", "1a", 0.158, 0.8483, 0.2917], ["Au", "1a", 0.2561, 0.1409, 0.7121], ["Au", "1a", 0.7538, 0.1369, 0.7077], ["Au", "1a", 0.8863, 0.6933, 0.5765], ["Sn", "1a", 0.3108, 0.4367, 0.1623], ["Sn", "1a", 0.4972, 0.9635, 0.0017]], "relaxed_in": "r²SCAN", "starting_structure": "a calculated one from the Alexandria database"}, "ground_state": {"method": "r²SCAN", "program": "dft", "energy_above_hull_meV_per_atom": 47, "magnetic_order": "none"}, "notes_on_the_results": {"notes": ["The parameters are for atoms at rest. Velocities are for the γ ray of 77.3 keV. The splitting has the sign of eQVzz, for the ground level's tabulated quadrupole moment Q of +547 mb (Stone, IAEA, INDC(NDS)-0833, 2021). A site's number counts its element's sites in the structure's order.", "At Au1 the isomer shift comes out as +0.75 mm/s.", "At Au2 the isomer shift comes out as +0.34 mm/s.", "At Au3 the isomer shift comes out as +0.70 mm/s.", "At Au3, a coarser mesh of k-points changes the quadrupole splitting by 0.03 mm/s.", "At Au4 the isomer shift comes out as +0.49 mm/s.", "At Au4, a coarser mesh of k-points changes the quadrupole splitting by 0.05 mm/s.", "By Löwdin's projections in the DFT code, Au1's d orbitals hold 9.71 electrons, and dxy + dx²−y² − (dxz + dyz)/2 − dz² is −0.02, with z along the axis of Vzz; Au2's d orbitals hold 9.72 electrons, and dxy + dx²−y² − (dxz + dyz)/2 − dz² is +0.01, with z along the axis of Vzz; Au3's d orbitals hold 9.73 electrons, and dxy + dx²−y² − (dxz + dyz)/2 − dz² is +0.01, with z along the axis of Vzz. These counts move charge from anions to cations, so they compare only between sites with like neighbours, and to about 0.03 electron. A positive imbalance makes Vzz more positive, but uneven p orbitals, which aren't counted, often outweigh it.", "The isomer shift is against a source in Pt, from the density at the nucleus by a straight line that is fitted to the measured shifts of 12 sites. It misses those by nearly a fifth of their range, so the shift isn't given as a value."]}, "run_times": {"this_property": ["r²SCAN single point with electric field gradients (14 atoms, 864 k-points): 2.5 min on 16 vCPUs (Intel Xeon).", "r²SCAN single point with electric field gradients on a coarser k-mesh as a check (14 atoms, 432 k-points): 1.7 min on 16 vCPUs (Intel Xeon).", "r²SCAN single point (14 atoms, 432 k-points): 2.3 min on 16 vCPUs (Intel Xeon).", "Together these used 1.7 vCPU-hours."]}}